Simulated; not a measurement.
{"series": "He through sheets with a ten-atom hole (two fused rings) whose 8 rim atoms each carry one H", "what_changes": "the sheet", "about": "These values are gathered from the members' own records, and the series may have further members that aren't given here. A pair of members is compared in the methods that have both. The methods disagree on it if two put it in opposite orders, each by more than any stated margin, and it's otherwise too close to tell if one is within that margin. Signs are counted likewise. A percentage is null where the mean size is within the margin. Agreement between methods doesn't show that they're right.", "quantities": [{"quantity": "the highest saddle on the lowest way through that was found, over the free gas and the empty sheet (negative where it's no barrier to a molecule that comes from the gas), in eV", "methods_and_checks": ["Plane-wave PAW DFT in VASP 6.6.1, on a neutral, free-standing sheet. r²SCAN+rVV10 (in TaS₂ and NbS₂, rev-vdW-DF2) relaxed the minima and paths, which the learned potential PET-MAD-S 1.6 proposed, and the other functionals are single points at its structures. Energies are static, with no zero-point terms. This kind missed four of its five marks against measurements, in r²SCAN+rVV10, one of them only for want of two rates. The barriers out of bilayer silica's cage for Ar, Kr and Xe are 1% under, 11% over and 22% over those that we infer from release temperatures on Ru (Zhong et al., Adv. Funct. Mater. 29, 1806583), so their rise from Ar to Xe is 57% too steep. Ten wells on graphene are 19% deeper in all than values scaled from graphite's, and neon's twice as deep. Three wells' heights are within 4%. Of twelve measured limits on rates through perfect sheets, ten are met, and for two we have no rate. We found no measured barrier for a known vacancy, boundary or hole, so those are unchecked. The search can miss a lower path or minimum. Eight random cases were searched again, harder and from another seed: seven gave the same within 2 meV, and one a top 16% higher. In cells 1.8 times as large, three cases on graphene and h-BN had tops and wells within 7%. The other functionals are at the main one's lattice constant, so part of their spread is strain. In graphene and h-BN, RPBE gains about 0.8 eV for each Å by which the sheet's bonds lengthen in all, which can be most of a low barrier, and rev-vdW-DF2 a third of that. On the chalcogenides that turns the relaxations' noise into up to 0.01 eV, or all of helium's well. "], "members": [{"member": "graphene", "r²SCAN+rVV10": 0.084, "HSE06+D3(BJ)": 0.058, "rev-vdW-DF2": 0.094, "RPBE+D3(0)": 0.06}, {"member": "monolayer h-BN", "note": "At the top the sheet's bonds are 0.11 Å longer in all than when it is empty. By a fit across our cases, that alone lowers RPBE+D3(0)'s value by about 0.1 eV, as the sheet isn't at its own lattice constant, so the spread here isn't that of the fully relaxed methods.", "r²SCAN+rVV10": 0.061, "HSE06+D3(BJ)": 0.07, "rev-vdW-DF2": 0.032, "RPBE+D3(0)": -0.035}], "agreement": {"margin": 0.05, "all methods": {"on_each_member's_sign": {"agree": 1, "disagree": 0, "too_close_to_tell": 1}, "on_each_pair's_order": {"agree": 0, "disagree": 0, "too_close_to_tell": 1}}, "HSE06+D3(BJ) against r²SCAN+rVV10": {"on_each_member's_sign": {"agree": 2, "disagree": 0}, "on_each_pair's_order": {"agree": 0, "disagree": 0, "too_close_to_tell": 1}, "mean_difference": -0.0085, "mean_absolute_difference_as_percent_of_the_mean_size": 24.1, "mean_absolute_difference_in_changes_between_members_as_percent_of_their_mean_size": null}, "rev-vdW-DF2 against r²SCAN+rVV10": {"on_each_member's_sign": {"agree": 1, "disagree": 0, "too_close_to_tell": 1}, "on_each_pair's_order": {"agree": 0, "disagree": 0, "too_close_to_tell": 1}, "mean_difference": -0.0095, "mean_absolute_difference_as_percent_of_the_mean_size": 26.9, "mean_absolute_difference_in_changes_between_members_as_percent_of_their_mean_size": null}, "RPBE+D3(0) against r²SCAN+rVV10": {"on_each_member's_sign": {"agree": 1, "disagree": 0, "too_close_to_tell": 1}, "on_each_pair's_order": {"agree": 0, "disagree": 0, "too_close_to_tell": 1}, "mean_difference": -0.06, "mean_absolute_difference_as_percent_of_the_mean_size": 82.8, "mean_absolute_difference_in_changes_between_members_as_percent_of_their_mean_size": null}}}, {"quantity": "the lowest unbonded minimum that was found at the opening before any hump of the way through, from above, over the free gas and the empty sheet (negative where it binds), in eV", "methods_and_checks": ["Plane-wave PAW DFT in VASP 6.6.1, on a neutral, free-standing sheet. r²SCAN+rVV10 (in TaS₂ and NbS₂, rev-vdW-DF2) relaxed the minima and paths, which the learned potential PET-MAD-S 1.6 proposed, and the other functionals are single points at its structures. Energies are static, with no zero-point terms. This kind missed four of its five marks against measurements, in r²SCAN+rVV10, one of them only for want of two rates. The barriers out of bilayer silica's cage for Ar, Kr and Xe are 1% under, 11% over and 22% over those that we infer from release temperatures on Ru (Zhong et al., Adv. Funct. Mater. 29, 1806583), so their rise from Ar to Xe is 57% too steep. Ten wells on graphene are 19% deeper in all than values scaled from graphite's, and neon's twice as deep. Three wells' heights are within 4%. Of twelve measured limits on rates through perfect sheets, ten are met, and for two we have no rate. We found no measured barrier for a known vacancy, boundary or hole, so those are unchecked. The search can miss a lower path or minimum. Eight random cases were searched again, harder and from another seed: seven gave the same within 2 meV, and one a top 16% higher. In cells 1.8 times as large, three cases on graphene and h-BN had tops and wells within 7%. The other functionals are at the main one's lattice constant, so part of their spread is strain. In graphene and h-BN, RPBE gains about 0.8 eV for each Å by which the sheet's bonds lengthen in all, which can be most of a low barrier, and rev-vdW-DF2 a third of that. On the chalcogenides that turns the relaxations' noise into up to 0.01 eV, or all of helium's well. "], "members": [{"member": "graphene", "r²SCAN+rVV10": -0.013, "HSE06+D3(BJ)": -0.023, "rev-vdW-DF2": -0.023, "RPBE+D3(0)": -0.036}, {"member": "monolayer h-BN", "r²SCAN+rVV10": -0.012, "HSE06+D3(BJ)": -0.011, "rev-vdW-DF2": -0.025, "RPBE+D3(0)": -0.042}], "agreement": {"margin": 0.02, "all methods": {"on_each_member's_sign": {"agree": 0, "disagree": 0, "too_close_to_tell": 2}, "on_each_pair's_order": {"agree": 0, "disagree": 0, "too_close_to_tell": 1}}, "HSE06+D3(BJ) against r²SCAN+rVV10": {"on_each_member's_sign": {"agree": 0, "disagree": 0, "too_close_to_tell": 2}, "on_each_pair's_order": {"agree": 0, "disagree": 0, "too_close_to_tell": 1}, "mean_difference": -0.0045, "mean_absolute_difference_as_percent_of_the_mean_size": null, "mean_absolute_difference_in_changes_between_members_as_percent_of_their_mean_size": null}, "rev-vdW-DF2 against r²SCAN+rVV10": {"on_each_member's_sign": {"agree": 0, "disagree": 0, "too_close_to_tell": 2}, "on_each_pair's_order": {"agree": 0, "disagree": 0, "too_close_to_tell": 1}, "mean_difference": -0.0115, "mean_absolute_difference_as_percent_of_the_mean_size": null, "mean_absolute_difference_in_changes_between_members_as_percent_of_their_mean_size": null}, "RPBE+D3(0) against r²SCAN+rVV10": {"on_each_member's_sign": {"agree": 0, "disagree": 0, "too_close_to_tell": 2}, "on_each_pair's_order": {"agree": 0, "disagree": 0, "too_close_to_tell": 1}, "mean_difference": -0.0265, "mean_absolute_difference_as_percent_of_the_mean_size": null, "mean_absolute_difference_in_changes_between_members_as_percent_of_their_mean_size": null}}}]}